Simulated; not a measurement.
{"formula": "BaPt6Ga12", "space_group": "R-3m", "property": "relaxed structure and formation energy", "method": {"name": "r²SCAN", "program": "our DFT code", "known_error": "On alloys and other crystals with few anions or none in our tests, it missed measured formation enthalpies by 0.05 eV per atom and volumes by 1.5% on average. Its competing phases and elements may have used any of our builds. Put on one zero, their energies agreed within 0.13 meV per atom in nine of ten, but about one magnetic run in fifty ended in another state."}, "notes": ["A learned potential took the relaxation's first steps, and DFT finished it. No distortion of lower symmetry was looked for, except any that an order of spins or orbitals brings, so the crystal may be unstable against one.", "The values with spin–orbit coupling rest on a further run, with no atom moved. All the others leave it out. In our tests on six compounds, our DFT code and VASP differed by 0.01 eV per atom on average in the coupling's effect on the formation energy.", "The hull is built from a list of measured and predicted phases of these elements, in the same method. Most of those were relaxed by a learned potential and then loosely by DFT, which in a few left the potential's cell as it was.", "In our tests the cohesive energies of 22 transition metals missed by 0.4 eV per atom on average, and a compound carries its elements' errors in proportion.", "The states at the Fermi level are averaged over about 0.1 eV.", "A label such as Ga1 counts that element's sites, in the structure's order.", "The formation energy is relative to bcc Ba, fcc Pt and α-Ga.", "Our list of phases has no other structure of this formula, so none was compared."], "values": {"formation_energy_eV_per_atom": -0.639, "energy_above_hull_meV_per_atom": 39, "cohesive_energy_eV_per_atom": 4.33, "band_gap_eV": 0.0, "states_at_fermi_level_per_eV_per_atom": 0.22, "unenhanced_sommerfeld_coefficient_mJ_per_K2_per_mol_of_atoms": 0.51, "density_g_per_cm3": 10.7, "volume_Å3_per_atom": 17.51, "magnetic_order": "none", "formation_energy_with_spin_orbit_eV_per_atom": -0.622, "band_gap_with_spin_orbit_eV": 0.0, "states_at_fermi_level_with_spin_orbit_per_eV_per_atom": 0.22, "dimensions_of_bonding": 3, "is_polar": false, "nearest_neighbours_Å": {"Pt–Ga": 2.52, "Ba–Ga": 3.32}, "neighbours": {"Ba": "18 Ga (6 at 3.32 and 12 at 3.83 Å) and 6 Pt at 3.84 Å", "Pt": "8 Ga at 2.52 to 2.90 Å, 2 Pt at 3.14 Å and 1 Ba at 3.84 Å", "Ga1": "4 Pt (2 at 2.52 and 2 at 2.66 Å), 7 Ga (3 at 2.56 to 2.80 and 4 at 3.15 to 3.45 Å) and 2 Ba at 3.83 Å", "Ga2": "4 Pt (1 at 2.53, 2 at 2.63 and 1 at 2.90 Å), 5 Ga (2 at 2.80, 2 at 2.95 and 1 at 3.18 Å) and 1 Ba at 3.32 Å"}, "lowest_mixture_of_other_formulas": [{"formula": "PtGa2", "space_group": "Fm-3m", "share_of_atoms": 0.632, "formation_energy_eV_per_atom": -0.63, "structure_is_from": "the Materials Project"}, {"formula": "BaPt2Ga4", "space_group": "Pnma", "share_of_atoms": 0.368, "formation_energy_eV_per_atom": -0.76, "structure_is_by_analogy": true}], "energy_above_that_mixture_meV_per_atom": 39}, "structure": {"cell": {"a": 11.396, "c": 8.876}, "sites": [["Ba", "3a", 0, 0, 0], ["Pt", "18h", 0.1432, 0.8568, 0.5765], ["Ga", "18g", 0.3876, 0, 0.5], ["Ga", "18h", 0.0862, 0.9138, 0.321]], "relaxed_in": "r²SCAN", "before_relaxation": {"source": "a calculated one from the Alexandria database", "space_group": "R-3m", "cell": {"a": 11.519, "c": 8.968}, "sites": [["Ba", "3a", 0, 0, 0], ["Pt", "18h", 0.1437, 0.8563, 0.5762], ["Ga", "18g", 0.3877, 0, 0.5], ["Ga", "18h", 0.0861, 0.9139, 0.3209]]}}, "notes_on_the_results": {"notes": ["The relaxed crystal is itself among the listed phases, one from Alexandria.", "No lower state came from starting with parallel spins.", "It has no gap, as the valence and conduction bands overlap, by at least 0.22 eV.", "With spin–orbit coupling it has no gap, as the valence and conduction bands overlap by at least 0.15 eV. Without it there is none, as they overlap by at least 0.22 eV. The two overlaps come from different k-points, so a change in them needn't all be the coupling's."]}, "run_times": {"relaxation_and_ground_state": ["The learned potential PET-MAD, first guess at the structure, which DFT may not use (19 atoms): 10 s on 4 vCPUs (AMD EPYC).", "Our DFT code, r²SCAN single point, 2 runs (19 atoms): 21 s (100 k-points, light settings) and 31 s (28 k-points, spin-polarised) on 4 vCPUs (Intel Xeon).", "Our DFT code, r²SCAN single point, 3 runs (19 atoms): from 10 s (7×7×7 k-mesh) to 14 s (100 k-points, spin-polarised, light settings) on 16 vCPUs, summing to 35 s.", "Our DFT code, r²SCAN relaxation (19 atoms, 5×5×5 k-mesh, 6 steps): 9 s on 16 vCPUs (AMD EPYC).", "Our DFT code, r²SCAN single point with band energies, 4 runs (19 atoms, 175 k-points): from 9 s (bands at 41 k-points) to 65 s (bands at 289 k-points) on 16 vCPUs, summing to 2.4 min.", "Our DFT code, r²SCAN single point with density of states (19 atoms, 4×4×4 k-mesh, 8×8×8 k-mesh for the density of states): 16 s on 16 vCPUs (Intel Xeon).", "Our DFT code, r²SCAN+SOC single point with density of states (19 atoms, 4×4×4 k-mesh, 8×8×8 k-mesh for the density of states): 3.8 min on 16 vCPUs (AMD EPYC).", "Our DFT code, r²SCAN+SOC single point with band energies (19 atoms, 4×4×4 k-mesh, bands at 9 k-points): 64 s on 16 vCPUs (Intel Xeon).", "Together these used 2.3 vCPU-hours."]}}